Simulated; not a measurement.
{"formula": "CrPTeS3", "space_group": "C2/m", "property": "lattice thermal conductivity", "of": {"temperature_K": 600}, "method": {"name": "the phonons' Boltzmann equation with three-phonon, four-phonon and isotope scattering but none by spins, and wave-like tunnelling between branches, on forces from r²SCAN+rVV10", "program": "The DFT code, phono3py 4.13 and FourPhonon 1.3, with our own scripts for the force constants", "known_error": "In our test of r²SCAN+rVV10 near 300 K on 14 crystals of layers or chains, and none of molecules, it was typically a factor of 1.4 from the measured value, and mostly too high. None of those was a metal or a magnet, or held hydrogen."}, "notes": ["Te and S are ordered here on sites with like surroundings, over which a real sample may mix them at random. The conductivity is the ordered model's. Scattering by disorder is left out, so the disordered alloy's may be several times lower, above all where it mixes unlike masses.", "The conductivity is a mean over directions, for the perfect lattice as it is at 0 K, whether or not that survives to this temperature.", "The force constants were fitted to the forces in 58 randomly displaced supercells, with Born charges found by perturbation theory with PBEsol+U, on the crystal as relaxed in that, with a U of 2.8 eV on Cr.", "Across weak bonds the value is the least sure: in three layered crystals, other random supercells moved it by 11 to 24%, and the ratio of the best direction to the worst by up to 37%.", "The strongest bonds set the cubic forces' share, which says little of a loosely held atom.", "The carriers' medians are weighted by the heat that each mode carries, and that of the free path needn't be the product of the other two. These medians follow whichever modes still carry the heat, so more scattering can raise them.", "The carriers' speed along a direction is only its part that way, and the figures that name no direction are of the mean.", "Branches are counted from the lowest at each wavevector.", "The phonons' mesh has 810 wavevectors, and a listed mode's share of the heat is that of all its equivalent wavevectors together. The modes nearest Γ also stand for the longer waves that the mesh misses, so their shares, and those of the lowest frequencies, depend on the mesh. The four-phonon rates are sampled at random, so the lifetime and share of a mode that is scattered mostly that way can be far off.", "Tunnelling between branches is in the conductivity, and is left out of the shares of the heat and of the medians.", "An element's sites are numbered in the order in which the structure lists them.", "The heat capacity and the diffusivity too are the vibrations' alone.", "Wavevectors q are in the reciprocal axes of the conventional cell.", "The values leave out spin–orbit coupling.", "The remaining notes are on the crystal's structure and ground state.", "Without a U, the gap in r²SCAN+rVV10 of a compound with moments on an open d shell can be several times too narrow.", "r²SCAN+rVV10 can choose the wrong magnetic order, or give one to a crystal that really has none."], "structure": {"cell": {"a": 11.77, "b": 7.607, "c": 6.243, "beta": 90.88}, "sites": [["Cr", "4g", 0, 0.2287, 0], ["P", "4i", 0.1939, 0, 0.1565], ["Te", "4i", 0.4033, 0, 0.222], ["S", "4i", 0.1222, 0, 0.8485], ["S", "8j", 0.1356, 0.2253, 0.2884]], "relaxed_in": "r²SCAN+rVV10", "starting_structure": "a calculated one from the Open Quantum Materials Database"}, "values": {"conductivity_W_per_m_K": 2.4, "conductivity_by_axis_W_per_m_K": {"a": 3.8, "b": 2.7, "c": 0.63}, "isotopically_pure_conductivity_W_per_m_K": 2.4, "conductivity_in_100_nm_grains_W_per_m_K": 1.7, "conductivity_by_axis_within_one_100_nm_grain_W_per_m_K": {"a": 2.5, "b": 2.0, "c": 0.44}, "frequency_below_which_heat_is_carried_in_100_nm_grains_cm-1": {"50%": 43, "90%": 102}, "percent_of_heat_by_the_lowest_three_branches_in_100_nm_grains": 79, "lattice_thermal_diffusivity_mm2_per_s": 1.4, "isochoric_heat_capacity_MJ_per_m3_K": 1.71, "heat_carriers": {"median_free_path_nm": 33, "median_speed_km_per_s": 2.4, "median_lifetime_ps": 13, "percent_of_heat_capacity_that_carries_half_the_heat": 0.85}, "heat_carriers_along_the_best_direction": {"median_speed_km_per_s": 2.3, "median_lifetime_ps": 14, "percent_of_heat_capacity_that_carries_half_the_heat": 0.43}, "heat_carriers_along_the_worst_direction": {"median_speed_km_per_s": 1.2, "median_lifetime_ps": 22, "percent_of_heat_capacity_that_carries_half_the_heat": 0.22}, "frequency_below_which_heat_is_carried_cm-1": {"50%": 37, "90%": 85}, "percent_of_heat_by_frequency_cm-1": {"0 to 20": 12, "20 to 40": 45, "40 to 60": 25, "60 to 80": 7, "80 to 100": 4, "100 to 120": 3, "over 120": 4}, "percent_of_heat_by_branch": {"1": 23, "2": 29, "3": 33, "4": 3, "5": 2, "6": 2, "7 to 36": 8}, "modes_that_carry_the_most_heat": [{"branch": 3, "at": "q = (1/5, 0, 0)", "equivalent_wavevectors": 2, "frequency_cm-1": 29, "speed_km_per_s": 5.0, "lifetime_ps": 48, "percent_of_heat": 3.9}, {"branch": 3, "at": "q = (0, 1/9, 0)", "equivalent_wavevectors": 2, "frequency_cm-1": 20, "speed_km_per_s": 4.1, "lifetime_ps": 76, "percent_of_heat": 3.3}, {"branch": 3, "at": "q = (1/5, 0, −1/9)", "equivalent_wavevectors": 2, "frequency_cm-1": 29, "speed_km_per_s": 4.7, "lifetime_ps": 38, "percent_of_heat": 2.4}, {"branch": 3, "at": "q = (1/5, 0, 1/9)", "equivalent_wavevectors": 2, "frequency_cm-1": 32, "speed_km_per_s": 4.6, "lifetime_ps": 39, "percent_of_heat": 2.2}, {"branch": 2, "at": "q = (1/5, 1/9, 0)", "equivalent_wavevectors": 4, "frequency_cm-1": 20, "speed_km_per_s": 2.7, "lifetime_ps": 55, "percent_of_heat": 2.1}, {"branch": 3, "at": "q = (0, 1/9, 1/9)", "equivalent_wavevectors": 4, "frequency_cm-1": 25, "speed_km_per_s": 3.5, "lifetime_ps": 28, "percent_of_heat": 1.9}, {"branch": 3, "at": "q = (1/5, 1/9, 0)", "equivalent_wavevectors": 4, "frequency_cm-1": 37, "speed_km_per_s": 4.7, "lifetime_ps": 15, "percent_of_heat": 1.7}, {"branch": 2, "at": "q = (0, 1/9, 1/9)", "equivalent_wavevectors": 4, "frequency_cm-1": 18, "speed_km_per_s": 2.9, "lifetime_ps": 31, "percent_of_heat": 1.4}], "heat_capacity_weighted_anharmonic_linewidth_percent_of_frequency": 2.4, "that_linewidth_without_four_phonon_scattering_percent": 1.3, "cubic_forces_at_classical_thermal_displacements_percent_of_harmonic": 23, "four_phonon_percent_of_heat_carrying_phonons_scattering": 18, "tunnelling_percent_of_conductivity": 5}, "ground_state": {"method": "r²SCAN+rVV10", "program": "dft", "energy_above_hull_meV_per_atom": 70, "magnetic_order": "antiferromagnetic"}, "notes_on_the_results": {"notes": ["The forces are those of the antiferromagnetic state that was calculated, at 0 K. Its spins then have less symmetry than the crystal, so the fit averages the force constants over their domains, and misses the harmonic forces by 1.1%. Heat that the spins carry is left out, and so is their scattering of phonons. That scattering would lower the lattice's part, above all where the spins are disordered. In our test at 300 K, MnF₂, MnO and MnTe, and NiO and Fe₂O₃ with a U, came out at 0.7 to 1.4 times their measured conductivities, but Cr₂O₃ at 3.4 times.", "The conductivity would be 27% higher without four-phonon scattering, and 3% lower in the relaxation-time approximation.", "Our own correction for the longest sound waves, which phono3py's mesh samples poorly, gives 12% of the conductivity.", "The grains' walls are taken to scatter every phonon. The conductivity in grains includes 0.11 W/(m K) of tunnelling, which was calculated again with the walls' scattering added to the modes' widths. The values by axis within one grain include tunnelling.", "Tunnelling isn't calculated again for the mean values without four-phonon scattering and with one isotope of each element, but is held at 0.11 W/(m K).", "By the fitted force constants, the lowest optical mode at Γ is 67 cm⁻¹, with 69% of its kinetic energy on S (65% on S2), 20% on Te and 10% on Cr; and the lowest mode of the waves that double the cell, at q = (0, 0, 1/2), is 25 cm⁻¹, moving the atoms mostly along a, with 43% of its kinetic energy on Te, 30% on S (19% on S2 and 11% on S1), 17% on Cr and 10% on P. Under 40 cm⁻¹ the fit can be off by tens of cm⁻¹, and can hide a weak instability. A mode can be low because its atoms are heavy, so these shares needn't show which atom is held most loosely.", "A separate calculation of its harmonic spectrum, by frozen waves, found no imaginary mode at its own wavevectors."]}, "run_times": {"this_property": ["Drawing of randomly displaced supercells: 2 s on 4 vCPUs (Intel Xeon).", "r²SCAN+rVV10 single point, 62 runs (spin-polarised): from 26 s (72 atoms, 6 k-points) to 2.0 min (120 atoms, 2×2×2 k-mesh) on 16 vCPUs, summing to 59 min.", "PBEsol+U single point (24 atoms, 18 k-points, spin-polarised): 31 s on 4 vCPUs (Intel Xeon).", "PBEsol+U single point (24 atoms, 96 k-points, spin-polarised): 29 s on 16 vCPUs (Intel Xeon).", "PBEsol+U relaxation, 2 runs (24 atoms, spin-polarised): 23 s (72 k-points, 2 steps) and 32 s (32 k-points, 8 steps) on 16 vCPUs (AMD EPYC).", "PBEsol+U single point with band energies, 3 runs (24 atoms, 72 k-points, spin-polarised): from 26 s (bands at 15 k-points) to 75 s (bands at 144 k-points) on 16 vCPUs, summing to 2.3 min.", "PBEsol+U DFPT permittivity and Born charges with their ground state (24 atoms, 50 k-points, 75-point k-mesh for the density and further k-points of its own for the field's response, spin-polarised): 16 min on 16 vCPUs (Intel Xeon).", "phono3py and FourPhonon, phonon Boltzmann transport with three-phonon scattering and randomly sampled four-phonon processes, after a fit of force constants to given forces (12 atoms, 810 three-phonon q-points): 5.6 min on 16 vCPUs (AMD EPYC).", "Together these used 22 vCPU-hours."]}}